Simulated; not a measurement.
{"formula": "CaLa5Ga3", "space_group": "P6_3/mcm", "property": "Bader charges", "method": {"name": "r²SCAN, with Bader's analysis of the density", "program": "our DFT code", "known_error": "In our tests on over 100 crystals, our DFT code's and VASP's mean charges of an element differed by 0.01 e in the median, and by about 0.3 e at most, in perchlorates, where our DFT code's match a calculation with all the electrons."}, "notes": ["Sites are numbered by element in the order of the structure's list, and are given only where an element's atoms differ by 0.05 e or more.", "A Bader charge is not an oxidation state: in a salt it's usually smaller, and in an alloy it also counts how the atoms share the space.", "Our own script averages the atoms' charges, and gives any maximum of the density on a bond between two like atoms of a non-metal or metalloid to those atoms.", "Electrons between the atoms, as in an electride, count as an atom's unless the density has a maximum there."], "structure": {"cell": {"a": 9.321, "c": 6.954}, "sites": [["Ca", "2b", 0, 0, 0], ["La", "4d", "1/3", "2/3", 0], ["La", "6g", 0.3372, 0, 0.25], ["Ga", "6g", 0.6745, 0, 0.25]], "relaxed_in": "r²SCAN", "starting_structure": "a calculated one from the Alexandria database"}, "values": {"mean_charges_e": {"Ca": 1.21, "La": 0.87, "Ga": -1.86}, "charges_of_unlike_sites_e": {"La1": 0.77, "La2": 0.94}, "mean_basin_volumes_Å3": {"Ca": 16.7, "La": 27.4, "Ga": 36.0}}, "ground_state": {"method": "r²SCAN", "program": "our DFT code", "energy_above_hull_meV_per_atom": 38, "magnetic_order": "none"}, "run_times": {"this_property": ["Our DFT code, r²SCAN single point with Bader charges (18 atoms, 189 k-points): 90 s on 4 vCPUs (Intel Xeon)."]}}